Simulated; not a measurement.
{"material": "amorphous Ti₀.₈B₀.₂O₁.₆₃N₀.₁₈ on monolayer WS₂", "family": "amorphous insulators on monolayer channels", "design": {"channel": "WS2", "host": "Ti", "guest": "B", "share": 0.2, "nitrogen": 0.1}, "what": "one cell of amorphous Ti₀.₈B₀.₂O₁.₆₃N₀.₁₈", "formula": "Ti32B8N8O64", "method": "Quenched from the melt with the learned potential PET-MAD, which also gave the vibrations, and relaxed with its cell in r²SCAN (our DFT code). The gap with vibrations is from one snapshot, so its difference from the gap at rest is noisy. A gap is at Γ. It passes over one filled level for every 20 anions, and up to as many empty ones that are spread over fewer than ten atoms. The number of empty levels that are passed over is 1 in r²SCAN, 1 in HSE06, and in dielectric-dependent PBE0 1 at rest and 2 in the snapshot. So those four gaps may not all end on the same level. With 1 empty level passed over in each, and the same filled ones, the gaps would be 2.81, 3.86, 4.66 and 4.22 eV. Our DFT code is version 0.2.0, and VASP is version 6.6.1, in our patched build r10. PET-MAD gives forces in two ways, as the gradient of its energy and by a quicker direct prediction, which needn't agree with it. This cell was quenched with the gradient, and the glasses in the method's own check against measurements with the direct forces. The optical permittivity is from r²SCAN in VASP.", "check_against_measurements": {"summary": "This method failed its check, against 20 barriers for holes by photoemission on MoS₂ and WS₂ of one or more layers. A change of insulator was 1.31 eV off (root mean square), where 0.5 was allowed and predicting no change gives 1.28. The values were 1.0 eV off, and the worst, one each of TiO₂ and ZnO, 2.5 eV. Three changes of channel on silica were 0.95 eV off, against 0.57. Six conduction edges by internal photoemission were from 0.4 eV too low to 1.4 eV too high. These figures are from before hydrogen was tethered to the anions in the melt. The channel's gap, which the barrier for electrons subtracts, is unchecked, as are the density, the permittivity and the bonds.", "properties": {}}, "caveats": ["By our own rule, a cell is partly crystallised if its cations' strongest Bragg peak is over half a perfect crystal's. Glassy ones have 0.15 to 0.4 of it, and some lie between.", "The hybrid's gaps of these glasses can miss those of real films by about 2 eV either way. Silica's is 9.9 eV against a measured 8.9 (Afanas'ev and Stesmans, 2000)."], "quench_ps": 14.7, "partly_crystallised": false, "density_g_cm3": 2.791, "optical_permittivity_zz": 3.947, "gap_ev": {"r2scan": 2.814, "hse06": 3.862, "dielectric_dependent_pbe0": 4.655, "dielectric_dependent_pbe0_with_vibrations": 4.277}, "cations": {"B": {"anions_around": 3.0, "median_bond_angstrom": 1.377}, "Ti": {"anions_around": 5.062, "median_bond_angstrom": 1.9}}, "largest_force_left_ev_angstrom": 0.055, "structure_from_learned_potential": {"lattice_angstrom": [[11.919, 0.0, 0.0], [0.0, 11.919, 0.0], [0.0, 0.0, 11.919]], "sites_fractional": [["Ti", 0.1373, 0.7539, 0.0702], ["B", 0.4062, 0.9922, 0.5405], ["O", 0.1919, 0.4496, 0.483], ["Ti", 0.4981, 0.5744, 0.4212], ["N", 0.0421, 0.2582, 0.9871], ["O", 0.7766, 0.8873, 0.4312], ["Ti", 0.3507, 0.9419, 0.7601], ["Ti", 0.5043, 0.7029, 0.1347], ["Ti", 0.5372, 0.9919, 0.184], ["O", 0.0323, 0.4733, 0.9356], ["Ti", 0.2873, 0.3956, 0.3817], ["O", 0.4184, 0.3509, 0.1495], ["O", 0.4784, 0.155, 0.2373], ["O", 0.0289, 0.0441, 0.3428], ["O", 0.198, 0.9071, 0.0419], ["O", 0.2834, 0.5054, 0.2677], ["O", 0.1845, 0.7077, 0.9032], ["O", 0.4362, 0.5677, 0.058], ["O", 0.7067, 0.336, 0.7416], ["Ti", 0.5195, 0.2427, 0.1007], ["O", 0.0006, 0.7183, 0.9862], ["O", 0.0419, 0.2447, 0.3894], ["O", 0.2305, 0.426, 0.024], ["Ti", 0.9315, 0.1494, 0.4512], ["O", 0.2316, 0.9538, 0.8511], ["Ti", 0.2486, 0.6789, 0.2751], ["N", 0.8144, 0.3867, 0.9503], ["O", 0.0512, 0.1147, 0.1365], ["O", 0.8799, 0.0437, 0.9895], ["O", 0.7992, 0.125, 0.3726], ["O", 0.8126, 0.7529, 0.0518], ["Ti", 0.6085, 0.9252, 0.4539], ["Ti", 0.3733, 0.1106, 0.3333], ["Ti", 0.0851, 0.3802, 0.0739], ["O", 0.8852, 0.2032, 0.8176], ["O", 0.631, 0.7687, 0.414], ["Ti", 0.6768, 0.3403, 0.8923], ["Ti", 0.9802, 0.726, 0.3272], ["O", 0.9858, 0.6033, 0.5553], ["B", 0.0013, 0.964, 0.4204], ["B", 0.7256, 0.5064, 0.5297], ["Ti", 0.5018, 0.5843, 0.9167], ["O", 0.2789, 0.2371, 0.3682], ["O", 0.7396, 0.5847, 0.6136], ["O", 0.3819, 0.5911, 0.8196], ["O", 0.6026, 0.8453, 0.1495], ["B", 0.7537, 0.0445, 0.3074], ["O", 0.6077, 0.0907, 0.0885], ["N", 0.3742, 0.7624, 0.1757], ["Ti", 0.8911, 0.0944, 0.1299], ["B", 0.0838, 0.1539, 0.0286], ["O", 0.5839, 0.4645, 0.8871], ["O", 0.1492, 0.3015, 0.1973], ["O", 0.154, 0.0897, 0.9649], ["B", 0.1944, 0.9837, 0.9547], ["Ti", 0.1291, 0.1787, 0.2846], ["O", 0.7449, 0.4836, 0.2051], ["Ti", 0.3774, 0.739, 0.5493], ["Ti", 0.0482, 0.6044, 0.8647], ["N", 0.5732, 0.7125, 0.9761], ["Ti", 0.8068, 0.0797, 0.8571], ["O", 0.2371, 0.6785, 0.5917], ["O", 0.552, 0.6185, 0.2631], ["O", 0.6683, 0.1637, 0.8732], ["N", 0.9531, 0.0047, 0.5229], ["O", 0.3602, 0.6884, 0.3987], ["O", 0.4235, 0.9515, 0.2917], ["O", 0.944, 0.3993, 0.7319], ["O", 0.0095, 0.8515, 0.3972], ["O", 0.9202, 0.6394, 0.7923], ["Ti", 0.6779, 0.8209, 0.0119], ["Ti", 0.9457, 0.3383, 0.8755], ["N", 0.6473, 0.5269, 0.4376], ["O", 0.4678, 0.1943, 0.9671], ["O", 0.4193, 0.9731, 0.0812], ["O", 0.4712, 0.9976, 0.8262], ["O", 0.7893, 0.4124, 0.5302], ["Ti", 0.3307, 0.468, 0.1198], ["O", 0.3299, 0.009, 0.6227], ["Ti", 0.5586, 0.0714, 0.9317], ["B", 0.922, 0.7394, 0.0687], ["O", 0.48, 0.6371, 0.5663], ["Ti", 0.8321, 0.3303, 0.6546], ["N", 0.8191, 0.6961, 0.3498], ["Ti", 0.1305, 0.589, 0.5137], ["O", 0.6403, 0.0131, 0.3222], ["O", 0.6416, 0.3213, 0.062], ["O", 0.247, 0.0563, 0.2576], ["O", 0.8282, 0.9917, 0.74], ["Ti", 0.8117, 0.3775, 0.112], ["O", 0.443, 0.0742, 0.4712], ["O", 0.1435, 0.5715, 0.7472], ["Ti", 0.7043, 0.5859, 0.3039], ["O", 0.1804, 0.8135, 0.2252], ["O", 0.953, 0.4285, 0.1405], ["O", 0.6735, 0.9479, 0.9292], ["N", 0.1155, 0.6456, 0.3675], ["Ti", 0.8738, 0.6498, 0.6486], ["O", 0.4229, 0.4408, 0.4297], ["O", 0.3547, 0.7939, 0.7157], ["B", 0.7469, 0.7807, 0.3987], ["O", 0.1972, 0.6303, 0.123], ["O", 0.9818, 0.7524, 0.1683], ["Ti", 0.8258, 0.9408, 0.5939], ["O", 0.665, 0.9791, 0.5764], ["O", 0.8801, 0.2093, 0.5796], ["O", 0.8323, 0.2278, 0.1514], ["Ti", 0.3121, 0.9123, 0.1786], ["O", 0.4522, 0.8846, 0.5222], ["O", 0.809, 0.9985, 0.2174], ["Ti", 0.2616, 0.6666, 0.774], ["O", 0.8541, 0.7957, 0.624]]}, "structure_after_r2scan": {"lattice_angstrom": [[11.905, 0.088, -0.352], [0.088, 12.071, -0.207], [-0.352, -0.207, 11.418]], "sites_fractional": [["Ti", 0.1959, 0.75, 0.0576], ["B", 0.4109, 0.9943, 0.5543], ["O", 0.178, 0.4415, 0.4953], ["Ti", 0.47, 0.5703, 0.4095], ["N", 0.0605, 0.2838, 0.9998], ["O", 0.7659, 0.8872, 0.4263], ["Ti", 0.3402, 0.9465, 0.7658], ["Ti", 0.4882, 0.7128, 0.1076], ["Ti", 0.5148, 0.9882, 0.1738], ["O", 0.0339, 0.4888, 0.9402], ["Ti", 0.278, 0.4031, 0.3879], ["O", 0.4417, 0.3561, 0.1394], ["O", 0.4714, 0.1558, 0.2337], ["O", 0.983, 0.0148, 0.3024], ["O", 0.1718, 0.9249, 0.0533], ["O", 0.326, 0.5225, 0.284], ["O", 0.1982, 0.7019, 0.8981], ["O", 0.4303, 0.5706, 0.0332], ["O", 0.6981, 0.3098, 0.7412], ["Ti", 0.5359, 0.2405, 0.0923], ["O", 0.0189, 0.7223, 0.0012], ["O", 0.0547, 0.2126, 0.3962], ["O", 0.2428, 0.4279, 0.0289], ["Ti", 0.9263, 0.1387, 0.4486], ["O", 0.2249, 0.9543, 0.8593], ["Ti", 0.229, 0.671, 0.29], ["N", 0.8174, 0.3655, 0.9603], ["O", 0.079, 0.1474, 0.1495], ["O", 0.9176, 0.0447, 0.0078], ["O", 0.7872, 0.1237, 0.3692], ["O", 0.8239, 0.7571, 0.0389], ["Ti", 0.6047, 0.9366, 0.4591], ["Ti", 0.3867, 0.1185, 0.3471], ["Ti", 0.0956, 0.4088, 0.0882], ["O", 0.9283, 0.2062, 0.8168], ["O", 0.6106, 0.7826, 0.4164], ["Ti", 0.6712, 0.3148, 0.8955], ["Ti", 0.9557, 0.6934, 0.3463], ["O", 0.9655, 0.61, 0.5278], ["B", 0.9733, 0.9453, 0.394], ["B", 0.7008, 0.4976, 0.519], ["Ti", 0.5076, 0.5698, 0.8985], ["O", 0.2992, 0.2466, 0.3859], ["O", 0.729, 0.5752, 0.6073], ["O", 0.3845, 0.5761, 0.7893], ["O", 0.5851, 0.846, 0.1328], ["B", 0.7343, 0.0489, 0.2945], ["O", 0.5865, 0.0801, 0.0723], ["N", 0.3492, 0.778, 0.1053], ["Ti", 0.9109, 0.083, 0.1623], ["B", 0.095, 0.1758, 0.0341], ["O", 0.5907, 0.4482, 0.8945], ["O", 0.1756, 0.3508, 0.2383], ["O", 0.1471, 0.1027, 0.9603], ["B", 0.1808, 0.994, 0.961], ["Ti", 0.1528, 0.2048, 0.2894], ["O", 0.7495, 0.4817, 0.206], ["Ti", 0.3865, 0.7468, 0.5536], ["Ti", 0.0467, 0.6178, 0.8673], ["N", 0.5788, 0.7002, 0.9607], ["Ti", 0.8617, 0.0856, 0.862], ["O", 0.2485, 0.67, 0.5856], ["O", 0.5321, 0.629, 0.242], ["O", 0.7163, 0.1419, 0.8755], ["N", 0.9507, 0.9963, 0.5069], ["O", 0.3584, 0.7088, 0.3961], ["O", 0.4188, 0.9512, 0.2982], ["O", 0.9189, 0.4092, 0.7298], ["O", 0.9865, 0.8324, 0.384], ["O", 0.9159, 0.644, 0.7895], ["Ti", 0.6814, 0.812, 0.008], ["Ti", 0.9484, 0.3499, 0.88], ["N", 0.6214, 0.5233, 0.4225], ["O", 0.5298, 0.2256, 0.9295], ["O", 0.3846, 0.9891, 0.0859], ["O", 0.4662, 0.0079, 0.8256], ["O", 0.7545, 0.3976, 0.5197], ["Ti", 0.3513, 0.4732, 0.1227], ["O", 0.3209, 0.0103, 0.6203], ["Ti", 0.5907, 0.0645, 0.9112], ["B", 0.9305, 0.725, 0.0755], ["O", 0.4847, 0.6424, 0.5637], ["Ti", 0.8153, 0.3263, 0.6478], ["N", 0.7891, 0.6884, 0.3583], ["Ti", 0.1226, 0.5787, 0.534], ["O", 0.6258, 0.0155, 0.3179], ["O", 0.6662, 0.3011, 0.0952], ["O", 0.2472, 0.0688, 0.2784], ["O", 0.8713, 0.9845, 0.7458], ["Ti", 0.8289, 0.3675, 0.1284], ["O", 0.4599, 0.0726, 0.4902], ["O", 0.1272, 0.5863, 0.7242], ["Ti", 0.6813, 0.5837, 0.2907], ["O", 0.1927, 0.815, 0.2387], ["O", 0.9639, 0.4377, 0.1602], ["O", 0.6705, 0.9297, 0.9171], ["N", 0.1156, 0.6333, 0.3802], ["Ti", 0.861, 0.6468, 0.637], ["O", 0.408, 0.4458, 0.4646], ["O", 0.3503, 0.7973, 0.7247], ["B", 0.7255, 0.7815, 0.4002], ["O", 0.1904, 0.6192, 0.1348], ["O", 0.9538, 0.6948, 0.1885], ["Ti", 0.8308, 0.9379, 0.5951], ["O", 0.6787, 0.9891, 0.5884], ["O", 0.8835, 0.2086, 0.5782], ["O", 0.8691, 0.2245, 0.1765], ["Ti", 0.2884, 0.9286, 0.1923], ["O", 0.4622, 0.8906, 0.5443], ["O", 0.7781, 0.0109, 0.1932], ["Ti", 0.2661, 0.6614, 0.7564], ["O", 0.8377, 0.7905, 0.6209]]}, "run_times": ["r²SCAN and HSE06 on the channel in our DFT code, 2 runs (3 to 12 atoms): 22 to 28 s each on 16 vCPUs (AMD EPYC, Intel Xeon).", "melt and quench of the film with PET-MAD, 16 runs (138 atoms): 1,077 to 2,976 s each on 4 vCPUs (AMD EPYC, Intel Xeon).", "relaxation of the sheet on the film with PET-MAD and D3, 16 runs (174 atoms): 330 to 951 s each on 4 vCPUs (AMD EPYC, Intel Xeon).", "r²SCAN+rVV10 relaxation of the stack in our DFT code, 16 runs (174 atoms): 72 to 234 s each on 16 vCPUs (AMD EPYC, Intel Xeon).", "melt, quench and vibrations of the glass with PET-MAD, on its energy's gradient, 6 runs (112 atoms): 3,371 to 3,524 s each on 4 vCPUs (AMD EPYC).", "r²SCAN relaxation of the glass in our DFT code, 6 runs (112 atoms): 253 to 934 s each on 16 vCPUs (AMD EPYC, Intel Xeon).", "levels of the glass in our DFT code, once with HSE06 and twice with dielectric-dependent PBE0, 6 runs (112 atoms): 354 to 699 s each on 16 vCPUs (AMD EPYC, Intel Xeon)."]}